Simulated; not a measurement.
{"reaction": "SbH2 → SbH + H", "what": "Loss of H from antimony dihydride as a radical, in the gas", "about": "Each species is calculated as one uncharged molecule in vacuum, in its lowest form found, whatever its form in a real solid, liquid or vapour. Molecules are chosen to fill series, and some have never been made.", "series": ["Loss of H from MH2 as a radical, in the gas", "Loss of X from SbX2 as a radical, in the gas", "Loss of H from SbHₙ as a radical, in the gas"], "method": {"program": "The DFT code, in Gaussian basis sets, with all electrons and scalar relativity (X2C).", "structures": "Shapes, conformers and spins were searched with the learned potential OrbMol-v2. The lowest few of each spin were then relaxed in PBE0-D3(BJ), which also gave the harmonic vibrations. That used x2c-TZVPPall on C and H, and the energies' basis on other atoms.", "energies": "Single points on those structures, each with a search for lower electronic states, in x2c-TZVPPall (quadruple zeta from K on) with added diffuse functions, and with no counterpoise correction. Open shells are unrestricted, and so is a singlet where that lowers it. Each species has the spin that is lowest in ωB97M-V, which is the main method. ωB97M(2) is a double hybrid.", "CCSD(T)": "On restricted Hartree–Fock orbitals, in x2c-TZVPPall, plus MP2's change on going to x2c-QZVPPall with added diffuse functions. Hf to Hg instead have cc-pwCVTZ-PP and cc-pwCVQZ-PP, with core potentials. The valence is correlated, with any shells just under it, and the rest is frozen. It isn't extrapolated to a complete basis.", "thermal_terms": "An ideal gas at 1 bar, of rigid rotors with PBE0-D3(BJ)'s unscaled harmonic vibrations. The entropy of modes under about 100 cm⁻¹ is damped by Grimme's formula. Only one conformer counts, so entropies and free energies of floppy molecules are rough. All the methods share these terms, and the spin–orbit shift.", "charges_and_bond_orders": "Intrinsic charges and spin populations come from the DFT code's own form of intrinsic atomic orbitals, and bond orders are Wiberg–Mayer indices in similar orbitals.", "spin_orbit_coupling": "Its shift is that of self-consistent two-component PBE0, in a triple-zeta basis with spin–orbit core potentials on heavy atoms. A light degenerate radical has its first-order lowering instead, and a free F, Cl or Br atom has its hydride's shift plus that lowering (an atom's from the DFT code's built-in PBE atom)."}, "check_against_measurements": "On 36 measured main-group bond enthalpies (nearly all to H, halogens or alkyls, and none of them to Ga or In), ωB97M-V is off by a mean of 10 kJ/mol (3.1%), and passes the marks that were set beforehand. Its changes between like molecules are 18% off, and 40 of the 40 clear ones have the right sign. The other methods' mean errors are PBE0-D3(BJ) 4.7% on 39, r²SCAN-D4 5.4% on 39, ωB97M(2) 3.3%, CCSD(T) 3.3% on 38. Cases that the two ωB97M functionals were probably fitted to don't count for those.", "check_of_the_search": "Of 139 random reactions that were searched again, with 2.5 times the effort and other random starts, 0 of 263 species and 2 of 32 saddles came out over 4 kJ/mol lower. The largest fall in a barrier was 41 kJ/mol (13%). The reaction enthalpies moved by a mean of 0.1 kJ/mol (0.04%). That leaves out 1 whose repeat hadn't ended.", "products_less_reactants": {"enthalpy_at_298_K_kJ_per_mol": {"ωB97M-V": 260.1, "PBE0-D3(BJ)": 254.0, "r²SCAN-D4": 257.3, "ωB97M(2)": 259.9, "CCSD(T)": 257.2}, "agreement": "The 5 values agree on its sign. They span 6 kJ/mol, or 2% of ωB97M-V's.", "its_parts_kJ_per_mol": {"ωB97M-V electronic energy": 274.6, "spin–orbit shift": -3.4, "PBE0-D3(BJ) zero-point energy": -16.8, "heating to 298 K": 5.7}, "PBE0-D3(BJ)_entropy_at_298_K_J_per_mol_K": 92, "ωB97M-V_Gibbs_energy_at_1_bar_kJ_per_mol": {"298 K": 233, "500 K": 213, "700 K": 193}, "D3(BJ)_dispersion's_part_of_PBE0's_value_kJ_per_mol": 1.2}, "the_broken_bond_in_PBE0-D3(BJ)": {"ligand": "H", "distances_Å": {"Sb–H": 1.712}, "bond_order": 0.99, "relaxed_force_constant_N_per_m": 225, "ligand's_intrinsic_charge_e": -0.09, "ligand's_Bader_charge_e": -0.33, "electronic_energy_to_part_the_unrelaxed_fragments_kJ_per_mol": 268, "their_relaxation_afterwards_kJ_per_mol": {"the rest": 0, "the ligand": 0}}, "ceilings_on_the_rate": {"method": "A rough ceiling, as no path was searched: the equilibrium constant, times the rate at which the two products would rejoin if every collision of hard spheres 5 Å across did so, and at most kT/h. A barrier to rejoining, a change of spin or the need to line up makes the real rate lower, perhaps by powers of ten. It's the forward rate alone, in the high-pressure limit, so a small molecule at a reactor's pressure can be far slower, and a surface far faster. The rates aren't checked against measurements, and an error of 10 kJ/mol changes one 8-fold at 300 °C. The methods share their entropies, whose error can be tenfold too, and isn't in the spread.", "200 °C": {"log10_of_the_rate_per_s": {"ωB97M-V": -13.3, "PBE0-D3(BJ)": -12.6, "r²SCAN-D4": -12.9, "ωB97M(2)": -13.2, "CCSD(T)": -12.9}, "spread_across_methods_in_powers_of_ten": 0.7, "in_ωB97M-V": {"set_by": "the products' parting", "ΔH_kJ_per_mol": 263, "log10_of_the_prefactor_of_exp(−ΔH/RT)_per_s": 15.8}}, "300 °C": {"log10_of_the_rate_per_s": {"ωB97M-V": -8.2, "PBE0-D3(BJ)": -7.7, "r²SCAN-D4": -8.0, "ωB97M(2)": -8.2, "CCSD(T)": -7.9}, "spread_across_methods_in_powers_of_ten": 0.6, "in_ωB97M-V": {"set_by": "the products' parting", "ΔH_kJ_per_mol": 265, "log10_of_the_prefactor_of_exp(−ΔH/RT)_per_s": 15.9}}, "400 °C": {"log10_of_the_rate_per_s": {"ωB97M-V": -4.7, "PBE0-D3(BJ)": -4.2, "r²SCAN-D4": -4.4, "ωB97M(2)": -4.6, "CCSD(T)": -4.4}, "spread_across_methods_in_powers_of_ten": 0.5, "in_ωB97M-V": {"set_by": "the products' parting", "ΔH_kJ_per_mol": 266, "log10_of_the_prefactor_of_exp(−ΔH/RT)_per_s": 16.0}}}, "species": [{"species": "SbH2", "name": "antimony dihydride", "formula": "H2Sb", "spin": "doublet", "⟨S²⟩_in_ωB97M-V": 0.754, "starts_relaxed": {"by the learned potential": 8, "by DFT, until clearly higher": 3}, "in_PBE0-D3(BJ)": {"bonds_to_the_centre": [{"ligand": "H", "count": 2, "distances_Å": {"Sb–H": 1.712}, "bond_order": 0.99, "relaxed_force_constant_N_per_m": 225, "ligand's_intrinsic_charge_e": -0.09}], "angles_degrees": {"H–Sb–H": [90]}, "centre's_charge_e": {"intrinsic": 0.17, "Bader": 0.66}, "centre's_intrinsic_spin_population": 1.05, "dipole_moment_D": 0.24, "highest_filled_level_eV": -6.38, "orbital_gap_eV": 3.27, "zero_point_energy_kJ_per_mol": 28.4, "entropy_at_298_K_J_per_mol_K": 235, "strongest_harmonic_infrared_bands_[cm⁻¹,km/mol]": [[839, 34], [1955, 329]], "atoms_Å": "Sb 0.000 0.000 0.000; H -0.379 -0.362 1.630; H 1.387 -0.999 0.090"}}, {"species": "SbH", "name": "antimony monohydride", "formula": "HSb", "spin": "triplet", "⟨S²⟩_in_ωB97M-V": 2.005, "spins_tried": ["singlet", "triplet"], "starts_relaxed": {"by the learned potential": 18, "by DFT, until clearly higher": 2}, "in_PBE0-D3(BJ)": {"bonds_to_the_centre": [{"ligand": "H", "count": 1, "distances_Å": {"Sb–H": 1.716}, "bond_order": 0.99, "relaxed_force_constant_N_per_m": 221, "ligand's_intrinsic_charge_e": -0.08}], "centre's_charge_e": {"intrinsic": 0.08, "Bader": 0.33}, "centre's_intrinsic_spin_population": 2.05, "dipole_moment_D": 0.19, "highest_filled_level_eV": -6.46, "orbital_gap_eV": 3.59, "zero_point_energy_kJ_per_mol": 11.6, "entropy_at_298_K_J_per_mol_K": 212, "strongest_harmonic_infrared_bands_[cm⁻¹,km/mol]": [[1936, 176]], "atoms_Å": "Sb 0.000 0.000 0.000; H -1.532 -0.690 0.351"}}, {"species": "H", "name": "hydrogen atom", "formula": "H", "smiles": "[H]", "spin": "doublet", "⟨S²⟩_in_ωB97M-V": 0.75}], "run_times": ["search over shapes, conformers and spins, with the learned potential OrbMol-v2, 2 runs (2 to 3 atoms): 10 to 14 s each on 4 vCPUs (AMD EPYC).", "PBE0-D3(BJ) relaxations and vibrations, in the DFT code, 3 runs (1 to 3 atoms): 4 to 41 s each on 4 vCPUs (AMD EPYC, Intel Xeon).", "single points in four functionals, with PBE0's charges and bond orders, in the DFT code, 3 runs (1 to 3 atoms): 7 to 19 s each on 4 vCPUs (AMD EPYC, Intel Xeon).", "PBE0 single points without and with spin–orbit coupling, in the DFT code, 3 runs (1 to 3 atoms): 3 to 6 s each on 4 vCPUs (AMD EPYC).", "CCSD(T) in a triple-zeta basis, and MP2 in a quadruple-zeta one, in the DFT code, 3 runs (1 to 3 atoms): 2 to 8 s each on 4 vCPUs (AMD EPYC).", "PBE0-D3(BJ) single points of the two unrelaxed fragments, in the DFT code (2 atoms): 7 s on 4 vCPUs (AMD EPYC)."]}